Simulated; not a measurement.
{"formula": "Sr6ZnGa2", "space_group": "Immm", "property": "orbital make-up of the electronic states", "method": {"name": "r²SCAN, with Löwdin's projections of the states", "program": "our DFT code", "known_error": "In our tests on 61 crystals, our DFT code and VASP agreed within 0.05 eV on a centre and 1 point on a share nine times in ten, but another choice of orbitals often changes a share by 10 to 60% of itself, and typically moves a centre by 0.1 eV, or by 0.3 for an early metal's d and 0.7 for a metal's p."}, "notes": ["Our DFT code projects the states on free atoms' orbitals, made orthogonal by Löwdin's method, and our own script averages over energy, so counts and shares are approximate.", "The remaining notes are on the crystal's structure and ground state.", "r²SCAN can give a metal moments that are too large, or that the real one lacks, and can choose the wrong order."], "caution": "The crystal's structure or ground state is in some doubt; see the notes after the results.", "structure": {"cell": {"a": 10.686, "b": 11.067, "c": 11.738}, "sites": [["Sr", "8l", 0, 0.1885, 0.2456], ["Sr", "8m", 0.3207, 0, 0.3345], ["Sr", "8n", 0.2691, 0.1751, 0], ["Zn", "2a", 0, 0, 0], ["Zn", "2c", 0.5, 0.5, 0], ["Ga", "4g", 0, 0.3296, 0], ["Ga", "4j", 0.5, 0, 0.1067]], "relaxed_in": "r²SCAN", "starting_structure": "a calculated one from the Alexandria database"}, "values": {"filled_shells": null, "shares_at_the_fermi_level_percent": null}, "ground_state": {"method": "r²SCAN", "program": "our DFT code", "energy_above_hull_meV_per_atom": 59, "magnetic_order": "ferrimagnetic"}, "notes_on_the_results": {"notes": ["A run for this analysis departs from the ground state's: a moment differs by 0.34 μB. So one of the two isn't converged, or they are in different states. For that reason its figures, which follow, don't count as the crystal's values. Filled states per atom, of the shells that this analysis covers, with their centre, and in brackets their mean energies around the 10% and the 90% mark: Zn 3d, 10.0 electrons at −7.03 eV (−7.06 to −6.98); Ga 4s, 1.6 electrons at −5.61 eV (−7.01 to −2.72); Ga 4p, 3.2 electrons at −1.02 eV (−2.84 to −0.15). Energies are from the Fermi level, and states are counted down to −17 eV. A shell may have gaps between its marks, and a little weight in a distant band can pull either one far out.", "A run for this analysis departs from the ground state's: a moment differs by 0.34 μB. So one of the two isn't converged, or they are in different states. For that reason its figures, which follow, don't count as the crystal's values. States at the Fermi level, per eV and per atom of each element: Sr 4d 0.634, Zn 3d 0.002, Ga 4s 0.009 and Ga 4p 0.706. So the states there are 60% Sr 4d, 22% Ga 4p and 18% in other orbitals. The d shell of Sr is wide enough to take in part of its neighbours' states, so its share can be too high. All the states, of both spins, per eV and atom: 0.706 at the Fermi level. Below it they average 1.254 over 0.3 eV and 0.743 over 1.5 eV, and above it 1.203 and 0.744. Averaged over about 0.1 eV, the curve that gives those means has 1.235 at its own Fermi level, so the figures at the Fermi level depend much on how the states are smeared and sampled. Within 1.5 eV of the Fermi level, and averaged over about 0.1 eV, that density is highest (1.32) at −0.10 eV, and stays above half of that from −0.78 to +0.53 eV. It is lowest (0.35) at +0.90 eV.", "The remaining notes are on the crystal's structure and ground state.", "In its magnetic order, a distortion strains the crystal by up to 0.2% and shifts atoms by up to 0.08 Å, which is averaged out in the structure that is given."]}, "run_times": {"this_property": ["Our DFT code, r²SCAN single point with density of states, with its SCF unconverged, 10 runs (72 atoms, 192-point k-mesh for the density of states, spin-polarised): from 54 min (48 k-points) to 4.7 h (108 k-points) on 32 vCPUs, summing to 22 h.", "Our DFT code, r²SCAN single point with density of states, out of memory, 6 runs (72 atoms, 192-point k-mesh for the density of states, spin-polarised): from 3 s (48 k-points) to 9 s (108 k-points) on 32 vCPUs, summing to 33 s.", "Our DFT code, r²SCAN single point with density of states, 4 runs (72 atoms, 192-point k-mesh for the density of states, spin-polarised): from 91 min (48 k-points) to 3.1 h (108 k-points) on 32 vCPUs, summing to 9.1 h.", "Together these used 982 vCPU-hours.", "Of these, the runs added for the analysis of the shells (methods run: r²SCAN) used 423 vCPU-hours.", "Of these, the runs added for the analysis of the Fermi level (methods run: r²SCAN) used 560 vCPU-hours.", "A calculation may also rest on runs that weren't added for it."]}}